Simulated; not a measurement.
{"formula": "C10H6Cl4CuF2N2", "space_group": "P-1", "property": "orbital make-up of the electronic states", "method": {"name": "r²SCAN+rVV10, with Löwdin's projections of the states", "program": "our DFT code", "known_error": "In our tests on 61 crystals, our DFT code and VASP agreed within 0.05 eV on a centre and 1 point on a share nine times in ten, but another choice of orbitals often changes a share by 10 to 60% of itself, and typically moves a centre by 0.1 eV, or by 0.3 for an early metal's d and 0.7 for a metal's p."}, "notes": ["Our DFT code projects the states on free atoms' orbitals, made orthogonal by Löwdin's method, and our own script averages over energy, so counts and shares are approximate.", "A shell's centre is the mean energy of the middle 80% of its filled states, over all its element's atoms, and its marks are the means around their 10% and 90% points. Its count includes its share of the bonds, so a formally empty shell has one too.", "Energies are from the valence-band top, and states are counted down to −12 eV. A shell may have gaps between its marks, so its centre is a mean and needn't be a level. Weight in a distant band can pull a mark far out, and the centre too.", "The shares of the highest filled and the lowest empty state are means over any states that are degenerate with them. Those within 0.3 eV can differ, since a flatter band nearby can outweigh that state.", "The rest of the states lies in shells that aren't named, such as most elements' outer s, or in no orbital, as between the atoms. Most metals' empty p shells aren't projected on, so their neighbours' counts and shares take in part of that weight.", "The remaining notes are on the crystal's structure and ground state.", "r²SCAN binds monovalent Cu in halides too weakly against divalent Cu and the metal, by 0.3 to 0.5 eV for each Cu atom in our tests against measurement. So it makes the real CuCl, CuBr and CuI unstable, and halides with less Cu too stable.", "Without a U, the gap in r²SCAN+rVV10 of a compound with moments on an open d shell can be several times too narrow.", "r²SCAN+rVV10 can choose the wrong magnetic order, or give one to a crystal that really has none."], "caution": "Some of these results are doubtful; see the notes after them.", "values": {"filled_shells": {"Cu 3d": {"electrons_per_atom": 9.3, "centre_eV": -2.06, "lower_mark_eV": -3.8, "upper_mark_eV": -0.5}, "C 2p": {"electrons_per_atom": 2.6, "centre_eV": -5.77, "lower_mark_eV": -10.4, "upper_mark_eV": -1.6}, "N 2p": {"electrons_per_atom": 3.5, "centre_eV": -5.48, "lower_mark_eV": -10.5, "upper_mark_eV": -2.0}, "H 1s": {"electrons_per_atom": 0.7, "centre_eV": -6.49, "lower_mark_eV": -10.5, "upper_mark_eV": -3.9}, "Cl 3p": {"electrons_per_atom": 5.3, "centre_eV": -2.42, "lower_mark_eV": -5.7, "upper_mark_eV": -0.6}, "F 2p": {"electrons_per_atom": 5.2, "centre_eV": -6.43, "lower_mark_eV": -9.5, "upper_mark_eV": -3.5}}, "shares_within_0.3_eV_of_the_valence_band_top_percent": {"Cl 3p": 47, "Cu 3d": 37, "N 2p": 8, "C 2p": 2, "H 1s": 1, "the rest": 5}, "shares_within_0.3_eV_of_the_conduction_band_bottom_percent": {"Cu 3d": 54, "Cl 3p": 25, "N 2p": 11, "C 2p": 2, "H 1s": 1, "the rest": 7}, "shares_of_the_highest_filled_state_percent": {"Cl 3p": 50, "Cu 3d": 26, "N 2p": 13, "C 2p": 3, "H 1s": 1, "the rest": 6}, "shares_of_the_lowest_empty_state_percent": {"Cu 3d": 54, "Cl 3p": 25, "N 2p": 11, "C 2p": 2, "H 1s": 1, "the rest": 7}}, "structure": {"cell": {"a": 7.299, "b": 8.711, "c": 10.383, "alpha": 86.92, "beta": 84.3, "gamma": 82.22}, "sites": [["Cu", "2i", 0.1278, 0.3825, 0.1191], ["C", "2i", -0.0078, 0.3497, 0.7242], ["C", "2i", 0.089, 0.2588, 0.6288], ["C", "2i", 0.1356, 0.5581, 0.642], ["C", "2i", 0.2136, 0.318, 0.5367], ["C", "2i", 0.2365, 0.4723, 0.5433], ["C", "2i", 0.2524, 0.0918, 0.9902], ["C", "2i", 0.3331, 0.988, 0.8975], ["C", "2i", 0.3822, 0.2964, 0.8855], ["C", "2i", 0.4434, 0.0435, 0.7941], ["C", "2i", 0.4689, 0.1982, 0.7914], ["N", "2i", 0.018, 0.4985, 0.7315], ["N", "2i", 0.2708, 0.2421, 0.9833], ["H", "2i", 0.1052, 0.6955, 0.2029], ["H", "2i", 0.2869, 0.249, 0.4593], ["H", "2i", 0.3272, 0.5264, 0.4711], ["H", "2i", 0.3116, 0.8671, 0.9072], ["H", "2i", 0.4001, 0.4181, 0.8831], ["H", "2i", 0.4876, 0.0336, 0.2793], ["Cl", "2i", 0.127, 0.0262, 0.1263], ["Cl", "2i", 0.1474, 0.6336, 0.9697], ["Cl", "2i", 0.1536, 0.7524, 0.6454], ["Cl", "2i", 0.3876, 0.3637, 0.2234], ["F", "2i", 0.0599, 0.1103, 0.6263], ["F", "2i", 0.4191, 0.7455, 0.3047]], "relaxed_in": "r²SCAN+rVV10", "starting_structure": "a measured one from the Crystallography Open Database"}, "ground_state": {"method": "r²SCAN+rVV10", "program": "our DFT code", "energy_above_hull_meV_per_atom": 272, "magnetic_order": "antiferromagnetic"}, "notes_on_the_results": {"notes": ["What a shell has below the lowest energy that is counted, as in the 2s bands of N, O and F, is left out, so its count can be short. That limit may run through a band here, so the marks and centres of C 2p, N 2p and H 1s may depend on it."]}, "run_times": {"this_property": ["Our DFT code, r²SCAN+rVV10 single point with density of states (50 atoms, 36 k-points, 336-point k-mesh for the density of states, spin-polarised): 7.6 min on 16 vCPUs (AMD EPYC)."]}}